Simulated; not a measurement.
{"formula": "MgZn4S5", "space_group": "P3m1", "property": "point defect", "of": {"defect": "interstitial Zn"}, "method": {"name": "HSE06 supercell at one k-point, with the atoms held where r²SCAN left them after a search in PBEsol, and corrected for its size", "program": "VASP 6.6.1, with our DFT code for the band gap and the permittivities, and pydefect 0.10.1 for the correction", "known_error": "This sort of defect wasn't checked systematically, but donors' levels deeper than 0.1 eV were 0.3 eV from measured ones on average, and anion vacancies' 0.5 eV."}, "notes": ["Charges from +2 to 0 were calculated, in a supercell of 180 atoms whose images lie 11.5 Å apart. There, at one mean-value k-point, away from Γ, VASP relaxed seven defect structures with PBEsol, and then, with r²SCAN, the best at each charge that the defect held. A relaxation stops, often at its first step in the second functional, once it is predicted to gain under 4 meV more in the first or 8 meV in the second, and that gain is counted. One that runs out of steps may have up to 50 meV left. The size correction (after Kumagai and Oba) uses a static permittivity of 8.0 to 8.2 by axis.", "Each charge's spin was chosen at a k-point that splits degenerate levels, and in PBEsol unless another came close there, so a higher one may be the true one. Only its likeliest places were calculated, so a lower one may have been missed. Only the nearest neighbours are listed, so longer bonds may be left out.", "The remaining notes are on the crystal's structure and ground state.", "The gap in r²SCAN is typically 20 to 30% too narrow, by our tests."], "caution": "Some of these results are doubtful; see the notes after them.", "values": {"host_band_gap_eV": 3.45, "stable_charges": [2, 1, 0], "further_charges_may_be_stable": true, "transition_levels": [{"charges": "+2/+1", "above_valence_band_eV": 2.08, "below_conduction_band_eV": 1.37}, {"charges": "+1/0", "above_valence_band_eV": 2.14, "below_conduction_band_eV": 1.31}]}, "structure": {"cell": {"a": 3.844, "c": 31.549}, "sites": [["Mg", "1a", 0, 0, 0], ["Mg", "1a", 0, 0, 0.2048], ["Zn", "1a", 0, 0, 0.4055], ["Zn", "1a", 0, 0, 0.6023], ["Zn", "1a", 0, 0, 0.7991], ["Zn", "1b", "1/3", "2/3", 0.1022], ["Zn", "1b", "1/3", "2/3", 0.3071], ["Zn", "1b", "1/3", "2/3", 0.5039], ["Zn", "1b", "1/3", "2/3", 0.7007], ["Zn", "1b", "1/3", "2/3", 0.8974], ["S", "1a", 0, 0, 0.1269], ["S", "1a", 0, 0, 0.3313], ["S", "1a", 0, 0, 0.5281], ["S", "1a", 0, 0, 0.725], ["S", "1a", 0, 0, 0.9221], ["S", "1b", "1/3", "2/3", 0.0283], ["S", "1b", "1/3", "2/3", 0.2331], ["S", "1b", "1/3", "2/3", 0.4297], ["S", "1b", "1/3", "2/3", 0.6266], ["S", "1b", "1/3", "2/3", 0.8233]], "relaxed_in": "r²SCAN", "starting_structure": "a calculated one from the Alexandria database"}, "ground_state": {"method": "r²SCAN", "program": "our DFT code", "energy_above_hull_meV_per_atom": 18, "magnetic_order": "none"}, "notes_on_the_results": {"notes": ["VASP then ran HSE06 on three of the defect's structures and on the perfect cell, with the atoms held. Those are the states that were stable in r²SCAN or might become so, and the hybrid hasn't tested any other charge. The valence-band top is the perfect cell's highest level, moved by r²SCAN's step from its k-point to the true top, and the gap of 3.5 eV is HSE06's by our DFT code.", "As the Fermi level rises through the gap, the defect's charge goes from +2 to +1, then 0. (+2/+1) lies 2.08 eV above the valence-band top and 1.37 eV below the conduction-band bottom. (+1/0) lies 2.14 eV above the valence-band top and 1.31 eV below the conduction-band bottom. No negative state was found to be stable in the gap.", "Counting from the valence-band top, the study from r²SCAN's energies, in the same gap, has (+2/+1) at 2.01 eV; (+1/0) at 2.03 eV.", "At a charge of +2, it has 3 S at 2.36 Å and 3 Zn at 2.78 Å. At a charge of +1, with one unpaired electron and 48% of the atoms' spin on one Zn, it has 3 S at 2.46 Å and 3 Zn at 2.66 Å. At a charge of 0, it has 3 S at 2.54 Å, 3 Mg at 2.64 Å and 3 Zn at 2.91 Å.", "No run was made at a negative charge, since the search stops where PBEsol shows no level of the defect's own for more electrons, so such a state isn't ruled out.", "The charge +1 is stable by only 0.03 eV, which is within this method's error, so it may not be stable at all. HSE06 often makes so wide a gap too narrow, by a few tenths of an eV or, in the widest, by over 2 eV, so levels may lie further from one edge or both than is given, and one just inside the true gap may be missed."]}, "run_times": {"this_property": ["Our DFT code, r²SCAN single point (20 atoms, 36 k-points): 17 s on 4 vCPUs (AMD EPYC).", "Our DFT code, HSE06 single point (20 atoms, 36 k-points): 94 s on 16 vCPUs (AMD EPYC).", "Our DFT code, r²SCAN single point with band energies (20 atoms, 64 k-points, bands at 4 k-points): 37 s on 4 vCPUs (AMD EPYC).", "Our DFT code, r²SCAN DFPT Γ-point phonons, permittivity and Born charges with their ground state (20 atoms, 49 k-points, further k-points of its own for the field's response): 2.1 min on 16 vCPUs (AMD EPYC).", "pydefect, finite-size charge corrections, 9 runs: 2 to 4 s each on 4 vCPUs, summing to 30 s.", "Its runs, timed or not, include those on the perfect crystal, and the semilocal search for the defect's structures."]}}